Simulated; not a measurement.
{"formula": "ScF3", "space_group": "P6/mmm", "property": "phonon spectrum", "method": {"name": "harmonic phonons by finite displacements in r²SCAN", "program": "The DFT code for the forces and phonopy 4.13 for the interpolation, with our own scripts for the force constants and sums", "known_error": "In our tests of r²SCAN on insulators without moments, the highest optical frequency at Γ, without any longitudinal shift, was typically 1.3% from the measured one (91 crystals) and the entropy at 298 K 1.2% (62), with nine in ten within about 6 and 4%, but one soft polar mode was 30% too low."}, "notes": ["The force constants are from frozen waves at 6 distinct wavevectors, on a superlattice that is at least 15 Å across.", "The LO–TO splitting is from Born charges and ε∞ found by perturbation theory with r²SCAN.", "The optical frequencies at Γ are without the shift of the longitudinal modes.", "The sums over the modes are given whether or not the crystal survives to each temperature, and leave out anharmonicity and thermal expansion.", "An instability between the calculated wavevectors could be missed, as could a weak one to a uniform strain.", "The Debye temperature is that of a Debye spectrum with the same mean frequency, and can lie far from the usual one, which rests on the sound waves.", "The dispersion's lines are in the reciprocal axes of the conventional cell, and run from Γ up to the wave that doubles the primitive cell. A point with * is interpolated, which is least sure for the lowest branches, and can make a real mode imaginary. At ζ = 0 the longitudinal modes have their shift for that direction.", "The remaining notes are on the crystal's structure and ground state.", "A real form can lie above another if it is made at high pressure or temperature. DFT can also misrank two forms, as r²SCAN puts rutile above anatase, and hcp Co above bcc.", "The gap of a halide in r²SCAN is typically 25 to 35% too narrow, by our tests."], "caution": "Some of these results are doubtful; see the notes after them.", "values": {"has_imaginary_modes": null, "highest_frequency_cm-1": 664, "optical_frequencies_at_gamma_cm-1": [65, 81, 81, 118, 118, 142, 162, 162, 164, 164, 168, 168, 176, 179, 188, 188, 189, 189, 201, 246, 290, 433, 433, 451, 452, 455, 459, 459, 464, 464, 468, 585, 585], "highest_longitudinal_frequency_at_gamma_cm-1": 664, "frequencies_at_zone_boundary_cm-1": {"A": [9, 13, 13, 62, 62, 117, 151, 151, 158, 158, 166, 166, 168, 176, 188, 188, 229, 243, 243, 252, 282, 401, 401, 413, 413, 426, 450, 451, 451, 452, 452, 457, 457, 586, 621, 621], "L": [11, 77, 79, 82, 87, 94, 116, 119, 147, 160, 164, 167, 218, 221, 224, 226, 239, 247, 257, 295, 296, 320, 321, 402, 419, 422, 433, 450, 454, 459, 461, 462, 463, 613, 628, 632], "M": [35, 47, 73, 89, 100, 102, 112, 123, 138, 149, 154, 159, 162, 165, 170, 172, 184, 184, 189, 195, 258, 272, 309, 311, 342, 350, 452, 456, 457, 461, 465, 466, 466, 602, 613, 645]}, "dispersion_cm-1": {"(ζ, 0, 0)": {"ζ = 0": [0, 0, 0, 65, 81, 81, 118, 119, 142, 162, 162, 164, 164, 168, 168, 176, 179, 188, 189, 189, 201, 233, 246, 290, 433, 447, 451, 452, 455, 459, 464, 464, 468, 585, 585, 646], "ζ = 1/4*": [30, 36, 77, 78, 83, 85, 114, 120, 139, 154, 157, 162, 163, 164, 169, 171, 182, 185, 186, 199, 242, 250, 255, 286, 400, 411, 452, 452, 456, 460, 465, 465, 467, 594, 602, 645], "ζ = 1/2": [35, 47, 73, 89, 100, 102, 112, 123, 138, 149, 154, 159, 162, 165, 170, 172, 184, 184, 189, 195, 258, 272, 309, 311, 342, 350, 452, 456, 457, 461, 465, 466, 466, 602, 613, 645]}, "(ζ, ζ, 0)": {"ζ = 0": [0, 0, 0, 65, 81, 81, 118, 119, 142, 162, 162, 164, 164, 168, 168, 176, 179, 188, 189, 189, 201, 233, 246, 290, 433, 447, 451, 452, 455, 459, 464, 464, 468, 585, 585, 646], "ζ = 1/3*": [61, 61, 79, 79, 92, 98, 121, 132, 132, 146, 160, 160, 162, 162, 164, 168, 177, 192, 192, 239, 259, 259, 287, 287, 369, 369, 419, 457, 461, 461, 465, 466, 466, 617, 617, 632], "ζ = 1/2": [35, 47, 73, 89, 100, 102, 112, 123, 138, 149, 154, 159, 162, 165, 170, 172, 184, 184, 189, 195, 258, 272, 309, 311, 342, 350, 452, 456, 457, 461, 465, 466, 466, 602, 613, 645]}, "(0, 0, ζ)": {"ζ = 0": [0, 0, 0, 65, 81, 81, 118, 118, 142, 162, 162, 164, 164, 168, 168, 176, 179, 188, 188, 189, 189, 246, 259, 290, 433, 433, 451, 452, 455, 459, 459, 464, 464, 585, 585, 664], "ζ = 1/4": [44, 44, 82, 87, 87, 94, 136, 136, 140, 140, 152, 174, 181, 181, 188, 188, 214, 221, 221, 247, 283, 283, 285, 335, 424, 424, 439, 451, 454, 454, 454, 465, 465, 616, 616, 640], "ζ = 1/2": [9, 13, 13, 62, 62, 117, 151, 151, 158, 158, 166, 166, 168, 176, 188, 188, 229, 243, 243, 252, 282, 401, 401, 413, 413, 426, 450, 451, 451, 452, 452, 457, 457, 586, 621, 621]}}, "density_of_states": {"bin_width_cm-1": 40, "percent_of_modes": [1, 6, 11, 11, 12, 10, 7, 4, 3, 4, 5, 17, 0, 0, 0, 6, 2]}, "mean_frequency_cm-1": 281, "mean_frequency_by_element_cm-1": {"Sc": 313, "F": 270}, "debye_temperature_of_the_mean_frequency_K": 538, "widest_gap_cm-1": 114, "branch_groups": [{"branches": 33, "range_cm-1": [0, 471], "kinetic_energy_percent": {"F": 74, "Sc": 26}}, {"branches": 3, "range_cm-1": [585, 664], "kinetic_energy_percent": {"F": 84, "Sc": 16}}], "zero_point_energy_meV_per_atom": 52.2, "vibrational_free_energy_meV_per_atom": {"50 K": 52, "100 K": 49, "200 K": 37, "298 K": 15, "600 K": -90, "1000 K": -286}, "vibrational_entropy_J_per_K_mol_atoms": {"50 K": 2.2, "100 K": 7.3, "200 K": 17.1, "298 K": 24.9, "600 K": 40.6, "1000 K": 53.0}, "isochoric_heat_capacity_J_per_K_mol_atoms": {"50 K": 4.5, "100 K": 10.6, "200 K": 17.6, "298 K": 20.8, "600 K": 23.7, "1000 K": 24.5}, "isochoric_specific_heat_at_298_K_J_per_g_K": 0.818, "mean_on_site_force_constant_N_per_m": {"Sc": 319, "F": 115}, "rms_displacement_along_one_axis_at_298_K_Å": null, "rms_displacement_along_one_axis_at_0_K_Å": null, "rms_displacement_by_axis_at_298_K_Å": null}, "measured": ["Measured on ScF3 (Pm-3m): heat capacity 83.7 J/(mol K) (298.15 K).", "Measured on ScF3 (Pm-3m): highest zone-centre phonon 520 cm⁻¹ (powder, infrared absorption band).", "Measured on ScF3 (Pm-3m): standard entropy 92 J/(mol K) (298 K).", "Measured on ScF3 (Pm-3m): standard entropy 92 J/(mol K), or 23 J/(K·mol of atoms) (298 K)."], "structure": {"cell": {"a": 7.832, "c": 4.031}, "sites": [["Sc", "3f", 0.5, 0, 0], ["F", "3g", 0.5, 0, 0.5], ["F", "6l", 0.2141, 0.4282, 0]], "relaxed_in": "r²SCAN", "starting_structure": "a measured one from the Crystallography Open Database"}, "ground_state": {"method": "r²SCAN", "program": "dft", "energy_above_hull_meV_per_atom": 9, "magnetic_order": "none"}, "notes_on_the_results": {"notes": ["The mode of 9 cm⁻¹ at A is within the calculation's noise of zero, and so might be imaginary.", "The zone's boundary is listed only where a wave doubles the cell. The softest mode there has 100% of its kinetic energy on F. F moves furthest.", "A mode at Γ or on the zone's boundary is too soft, beside the calculation's noise, to be sure of its frequency or that it's real, so the displacements are unsettled and may be far off, and the sums at 50 to 200 K are less sure than the rest.", "The remaining notes are on the crystal's structure and ground state.", "The crystal lies 9 meV per atom above another structure of this formula, a measured one (COD 4127282) in space group Pm-3m."]}, "run_times": {"this_property": ["r²SCAN single point, 7 runs (12 atoms, 96 k-points): 14 to 32 s each on 4 vCPUs (AMD EPYC), summing to 3.4 min.", "r²SCAN single point, 24 runs: from 16 s (24 atoms, 48 k-points) to 63 s (48 atoms, 24 k-points) on 16 vCPUs (AMD EPYC), summing to 11 min.", "r²SCAN DFPT permittivity and Born charges with their ground state (12 atoms, 54 k-points, further k-points of its own for the field's response): 25 s on 4 vCPUs (AMD EPYC).", "phonopy, phonon spectrum and thermal properties from given force constants (12 atoms): 3 s on 4 vCPUs (AMD EPYC).", "phonopy, phonon density of states from given force constants (12 atoms): 3 s on 4 vCPUs (AMD EPYC).", "phonopy, phonon dispersion from given force constants (12 atoms): 2 s on 4 vCPUs (AMD EPYC).", "Together these used 3.3 vCPU-hours."]}}